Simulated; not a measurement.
{"step": "Mo((CH3)3CNH)(NH2)* → Mo((CH3)3CN)(NH2)* + H*", "face": "β-Mo₂N(001)", "about": "Part of a network of reactions for the thermal atomic layer deposition of Mo2N on itself. The slab was cut from the crystal at rev-vdW-DF2's lattice (a = 4.244, c = 7.987 Å), and is 10.3 Å thick, with its lowest 67% of atoms held and Mo and N outermost. In rev-vdW-DF2 it had the lowest surface energy of 12 endings with the film's own formula, of 8 low-index faces that aren't polar, each in its smallest cell. In rev-vdW-DF2's tests of this slab with Cl, CO and an adatom, a finer k-mesh than the energies' moved an energy of adsorption by up to 0.03 eV (1.3%), a wider cell (where the site was the same) by 0.01 eV (0.4%), and more held layers by 0.01 eV (0.6%), where the percentages are of those energies' mean size. In rev-vdW-DF2 3.5% of the bulk crystal's phonon modes are imaginary, down to 125i cm⁻¹, so it may distort, though this slab didn't. By that functional's static energies this ending would take up more N wherever the film is stable, so a lone fragment here binds to a face that would probably be partly covered. Vibrations are taken on a rigid slab, so by the reduced mass the stretch of a bond to one of its N, other than H's, can be a quarter or more too low. The film is taken to be this form of the crystal, though it may grow in another, or be amorphous.", "method": "Plane-wave PAW DFT in our DFT code. rev-vdW-DF2 made the structures and vibrations, from starts that learned potentials proposed, and r²SCAN+rVV10, optB88-vdW and RPBE are single points on those structures. optB88-vdW is close kin to rev-vdW-DF2, so their agreement shows little, and RPBE has no dispersion, so it binds large fragments too weakly. A star marks what is adsorbed. Each fragment is alone in its cell on a clean face, where a film that grows is crowded and rough. Energies are electronic, with no zero-point energy unless they say so. The slab is Mo72N36, with its lowest 72 atoms held, in a cell of 1.08 nm² by 30 Å, with a dipole correction. Its k-mesh is 2×2 shifted for structures and 3×3 shifted for energies, which are extrapolated from a Gaussian smearing of 0.2 eV. Each energy had a search for lower electronic states. rev-vdW-DF2's also tested for a magnet, and the other methods have spin only where it found one. Wavenumbers are with the slab held still, so by the reduced mass the stretch of a bond to one of its atoms is too low, by up to about half where that atom is much the lighter. Reactants and products are each at their lowest found, and apart, from runs that aren't among those timed here. Atoms count as bonded within 1.22 times the sum of their covalent radii plus 0.1 Å, and hollows of different stacking aren't told apart.", "search": "The learned potential PET-MAD began 18 scans and 40 guesses with the bonds half made, and refined the lowest, which it also tried at 24 other places. Another learned potential climbed from 32 copies of the lowest tops. DFT tried 2 of the lowest paths, and a lower one may exist. Moves between sites and conformers are taken to be faster than the step. One calculator jumped between all these structures, which is the likely cause of any warning on its trajectory's energy.", "known_errors": ["Against 15 barriers of small molecules on Ru, Rh, Ir and NiAl, derived from measurements (three are those of functionals that match molecular beams, one of them RPBE), the mean absolute error was 0.41 eV (46% of the mean size) in rev-vdW-DF2, 0.50 (55%) in r²SCAN+rVV10, 0.35 (39%) in optB88-vdW and 0.16 (18%) in RPBE. On average rev-vdW-DF2 put the 7 from the gas 0.56 eV (77%) too low, the 5 splittings on the surface 0.29 eV (31%) too low and the 3 recombinations 0.28 eV (22%) too high. In rev-vdW-DF2, 29 differences between them of over 0.2 eV (0.87 on average) were 58% off, and 86% had the right sign. So rev-vdW-DF2 missed our pass mark (0.2 eV and 25%, with differences under 50% off and 85% right in sign). RPBE met it. Trends between faces are barely tested. No measured case had a halogen, a precursor or a large ligand, or was on Mo or a silicide.", "In all 26 whole reactions that were checked against tabulated enthalpies (of metal halides, carbonyls and RuO₄), all four methods put the way from the gaseous precursor to the film too far uphill, by a mean 1.6 to 1.9 eV a molecule (47% to 57% of the mean size). Their spread doesn't show this error, and how it's shared among the steps is unknown.", "A random 162 steps were searched again on PET-MAD alone, about three times as hard and from another seed. In rev-vdW-DF2 its top was over 0.1 eV lower (about 14% of a typical barrier) in 24, and that much higher in 11. Only 10 of the lower ones were converged saddles that lead to the products, and those were at most 0.5 eV lower.", "As a test of the program alone, VASP made r²SCAN+rVV10 single points on the same structures for 1099 steps of smaller fragments without spin. Its barriers differed from our DFT code's by a mean 0.004 eV (0.6% of their mean size), and by at most 0.03."], "outcome": "The top is a saddle that was converged on DFT's forces, with a negative curvature along its mode. DFT relaxations from its two sides gave the structures before and after it. Those could stop at 0.05 eV/Å, so either may be a shelf and no true minimum.", "top_above_the_reactants_eV": {"rev-vdW-DF2": 0.88, "r²SCAN+rVV10": 0.95, "optB88-vdW": 1.02, "RPBE": 1.01, "range": "0.14 eV, 15% of their mean size (0.14 eV without RPBE)"}, "reaction_energy_eV": {"rev-vdW-DF2": -0.53, "r²SCAN+rVV10": -0.52, "optB88-vdW": -0.4, "RPBE": -0.38, "range": "0.15 eV, 33% of their mean size (0.13 eV without RPBE)", "signs": "agree"}, "rates": {"about": "By transition-state theory, at kT/h over the highest in free energy of the top and the two sides, with no tunnelling, diffusion or count of equivalent paths. Where two fragments meet, a constant is per site, and is to be multiplied by both coverages. The adsorbate's atoms vibrate harmonically on a rigid slab, with imaginary modes and those under 50 cm⁻¹ raised to that, which understates the entropy of what is loosely bound.", "°C": [200, 300, 400], "forward": {"rev-vdW-DF2_zero_point_change_to_the_top_eV": -0.18, "rev-vdW-DF2_prefactor_over_the_top_at_300_°C_per_s": "1.6e+13", "log10_rate_constant_per_s": {"rev-vdW-DF2": [5.7, 7.0, 8.0], "r²SCAN+rVV10": [4.9, 6.4, 7.5], "optB88-vdW": [4.2, 5.9, 7.0], "RPBE": [4.3, 5.9, 7.1], "range": [1.5, 1.1, 1.0], "range_without_RPBE": [1.5, 1.1, 1.0]}}, "backward": {"rev-vdW-DF2_zero_point_change_to_the_top_eV": 0.02, "rev-vdW-DF2_prefactor_over_the_top_at_300_°C_per_s": "8.3e+12", "log10_rate_constant_per_s": {"rev-vdW-DF2": [-2.4, 0.3, 2.2], "r²SCAN+rVV10": [-3.0, -0.2, 1.7], "optB88-vdW": [-2.5, 0.2, 2.1], "RPBE": [-2.2, 0.4, 2.3], "range": [0.8, 0.6, 0.6], "range_without_RPBE": [0.6, 0.5, 0.5]}}}, "in_rev-vdW-DF2": {"apart": {"Mo((CH3)3CNH)(NH2)*": "Mo to 4 Mo; N to 1 Mo (×2)", "Mo((CH3)3CN)(NH2)*": "Mo to 4 Mo; N to 1 Mo (×2)", "H*": "H to 4 Mo"}, "along_the_path": {"before": {"eV_against_the_top_on_the_structures_mesh": -0.8, "parting_N15–H16_Å": 1.03, "bonded": "Mo to 4 Mo; N to 1 Mo (×2)"}, "top": {"eV_against_the_top_on_the_structures_mesh": 0.0, "parting_N15–H16_Å": 1.43, "bonded": "Mo to 4 Mo; N to 1 Mo (×2)"}, "after": {"eV_against_the_top_on_the_structures_mesh": -1.34, "parting_N15–H16_Å": 2.88, "bonded": "Mo to 4 Mo; N to 1 Mo (×2); H to 1 Mo"}}, "at_the_top": {"bonds_to_the_slab_Å": {"Mo1–Mo(s)": [2.6, 2.68, 2.79, 2.86], "N15–Mo(s)": [2.08], "N17–Mo(s)": [2.18]}, "own_bonds_Å": {"C2–C6": 1.54, "C6–C7": 1.54, "C6–C11": 1.54, "Mo1–N15": 1.97, "C6–N15": 1.47, "Mo1–H16": 1.8, "Mo1–N17": 2.08}, "bader_charge_e": -0.52, "bader_charges_e": {"Mo1": 0.69, "C2": 0.01, "C6": 0.37, "C7": 0.01, "C11": 0.02, "N15": -1.05, "N17": -1.2}, "work_function_eV": {"clean": 4.15, "with_it": 3.18}, "d_band_centre_of_the_bonded_atoms_when_clean_eV": -0.3, "largest_move_of_a_slab_atom_Å": 0.17, "wavenumbers_cm-1": "1256i 51 71 78 100 133 169 178 205 218 242 271 289 303 354 359 381 491 516 536 562 592 657 683 761 781 884 897 928 968 991 1012 1159 1194 1197 1311 1323 1354 1407 1419 1424 1429 1443 1450 1473 1618 2827 2856 2919 2964 2974 2983 3000 3007 3018 3319 3395", "structure_Å": "Mo1 0.00 0.00 1.54; C2 -1.24 -1.50 4.22; H3 -0.16 -1.72 4.19; H4 -1.65 -1.95 5.14; H5 -1.39 -0.41 4.28; C6 -1.93 -2.07 2.97; C7 -1.73 -3.59 2.90; H8 -2.13 -4.08 3.80; H9 -2.29 -3.99 2.03; H10 -0.67 -3.84 2.80; C11 -3.43 -1.73 3.01; H12 -3.59 -0.64 2.96; H13 -3.89 -2.13 3.93; H14 -3.94 -2.21 2.15; N15 -1.36 -1.41 1.79; H16 0.02 -1.80 1.67; N17 1.40 1.50 1.89; H18 2.32 1.26 2.29; H19 1.12 2.42 2.26; Mo(s) 1.46 1.51 -0.29; Mo(s) -1.59 -1.52 -0.28; Mo(s) -1.45 1.40 -0.22; Mo(s) 1.35 -1.40 -0.19"}}, "doubts": ["Some of these results are doubtful; see the notes after them."], "notes_on_the_results": {"doubts": ["Mo((CH3)3CNH)(NH2)* had the program's warning on its electronic state: density in vacuum.", "Mo((CH3)3CN)(NH2)* had the program's warning on its electronic state: density in vacuum."]}, "run_times": ["a search for a fragment's poses with the learned potential PET-MAD (127 atoms): 1,132 s on 16 vCPUs (AMD EPYC).", "a search for a step's saddles with the learned potential PET-MAD (127 atoms): 1,495 s on 16 vCPUs (Intel Xeon).", "rev-vdW-DF2 search for a saddle and its ends in our DFT code, with the learned potential PET-MAD choosing the steps (127 atoms): 952 s on 16 vCPUs (AMD EPYC).", "rev-vdW-DF2 relaxation of a slab in our DFT code (108 atoms): 56 s on 16 vCPUs (AMD EPYC).", "rev-vdW-DF2 single point on a slab in our DFT code, with a search for lower electronic states, 3 runs (108 to 127 atoms): 44 to 733 s each on 16 vCPUs (AMD EPYC, Intel Xeon).", "r²SCAN+rVV10 single point on a slab in our DFT code, with a search for lower electronic states, 2 runs (108 to 127 atoms): 206 to 801 s each on 16 vCPUs (AMD EPYC, Intel Xeon).", "optB88-vdW single point on a slab in our DFT code, with a search for lower electronic states, 2 runs (108 to 127 atoms): 107 to 119 s each on 16 vCPUs (AMD EPYC, Intel Xeon).", "RPBE single point on a slab in our DFT code, with a search for lower electronic states, 2 runs (108 to 127 atoms): 61 to 123 s each on 16 vCPUs (AMD EPYC).", "searches for saddles and their ends with a learned potential, and not DFT (127 atoms): 25 s on one shared H100.", "rev-vdW-DF2 force constants of an adsorbate by finite differences in our DFT code, 4 runs (127 atoms): 574 to 811 s each on 16 vCPUs (AMD EPYC, Intel Xeon)."]}